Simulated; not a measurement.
{"formula": "K2HfSeS2", "space_group": "Cmcm", "property": "electric field gradients and quadrupole couplings", "method": {"name": "r²SCAN+rVV10", "program": "dft", "known_error": "In our tests on 74 crystals, 83 quadrupole couplings of various elements lay typically 10% from the measured ones, and within 25% four times in five, though small ones can be far off."}, "notes": ["The gradients are for atoms at rest. Vzz is the tensor's principal value of largest size. A coupling is the size of eQVzz/h, for the isotope's tabulated quadrupole moment Q (Stone, IAEA, INDC(NDS)-0833, 2021).", "Spin–orbit coupling is left out, which can move the gradients at and beside Hf. In our tests it moved some heavy elements' by next to nothing, and Bi's in Bi₂Se₃ by over half.", "The remaining notes are on the crystal's structure and ground state.", "The gap in r²SCAN+rVV10 is typically 20 to 30% too narrow, by our tests."], "caution": "Some of these results are doubtful; see the notes after them.", "values": {"sites": {"K": {"Vzz_1e21_V_per_m2": -1.35, "asymmetry": 0.84, "Vzz_axis": "along b", "isotope": "39K", "quadrupole_coupling_size_MHz": 1.97, "highest_NQR_line_MHz": 1.09}, "Hf": {"Vzz_1e21_V_per_m2": 13.6, "asymmetry": 0.44, "isotope": "177Hf", "quadrupole_coupling_size_MHz": 1108, "highest_NQR_line_MHz": 233}, "Se": {"Vzz_1e21_V_per_m2": -3.54, "asymmetry": 0.17}, "S": {"Vzz_1e21_V_per_m2": 0.21, "asymmetry": 0.79, "isotope": "33S", "quadrupole_coupling_size_MHz": 0.356, "highest_NQR_line_MHz": 0.195}}}, "structure": {"cell": {"a": 11.757, "b": 8.693, "c": 6.75}, "sites": [["K", "8g", 0.1633, 0.1729, 0.25], ["Hf", "4c", 0, 0.5825, 0.25], ["Se", "4c", 0, 0.8645, 0.25], ["S", "8e", 0.3552, 0, 0]], "relaxed_in": "r²SCAN+rVV10", "starting_structure": "a calculated one from the Open Quantum Materials Database"}, "ground_state": {"method": "r²SCAN+rVV10", "program": "dft", "energy_above_hull_meV_per_atom": 1, "magnetic_order": "none"}, "notes_on_the_results": {"notes": ["Where the asymmetry is near 1, Vzz's sign and axis say little.", "The remaining notes are on the crystal's structure and ground state.", "The crystal's relaxation began in space group C2/c with 12 atoms in the primitive cell, and ended within 0.03 Å of the higher symmetry of space group Cmcm."]}, "run_times": {"this_property": ["r²SCAN+rVV10 single point with electric field gradients (12 atoms, 147 k-points): 12 s on 16 vCPUs (AMD EPYC)."]}}